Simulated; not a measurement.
{"what": "the Si 2p and O 1s XPS lines at a defect", "defect": "a vacancy of O", "place": "0.1 Å into the amorphous SiO₂ from interface 1, the upper (001) face of Si₀.₅Ge₀.₅ under SiO₂", "stack": "HfO₂/SiO₂ on Si₀.₅Ge₀.₅(001)", "series": ["XPS lines: the vacancy at site 99 in a stack of HfO₂/SiO₂ on Si(001), and in stacks of the same bonding, by the channel's share of Ge"], "model": "The clean cell has 289 atoms and is 10.9 × 10.9 Å in the plane. It repeats 16 Å of Si₀.₅Ge₀.₅, 6 Å of amorphous SiO₂, 10 Å of amorphous HfO₂ and 6 Å of amorphous SiO₂, with no vacuum. The cell is a periodic stack of 16 Å of Si₀.₅Ge₀.₅(001), at Si's r²SCAN lattice in the plane, and 10 Å of amorphous HfO₂, of about 9.5 g/cm³, with 6 Å of amorphous SiO₂ between them on each side. The alloy is ordered, and its outermost plane on each face is all Si. The channel's two faces have 24 Si–O and 4 Si–H bonds, and 2 Si–Si between their own atoms. The film has just enough oxygen to close every shell. The learned potentials NEP89 and PET-MAD melted the film and cooled it over about 160 ps, with restraints that kept the faces' chosen bonds, the layers and a small dipole, and kept it from crystallising. It was chosen from several such quenches for a clean gap and a weak field in the channel, in r²SCAN, as HfO₂/SiO₂ on Si(001), whose elements were then changed. r²SCAN made and undid 12 defects in it, to let it settle, and relaxed its atoms and its period. A real interface has many local structures, and this is only one model.", "method": "XPS binding energies by ΔSCF in VASP 6.6.1, with plane waves to 420 eV and PAW potentials, in the screened hybrid HSE06, the meta-GGA r²SCAN and the GGA PBEsol, each self-consistent. A binding energy is the total energy with one core electron taken from one atom, less the ground state's, with the atoms held. The valence electrons relax about the hole. The hole is spherical and has no spin, and the other core electrons are frozen, so there are no multiplets, spin–orbit splittings, satellites or widths. The structures were relaxed beforehand in our DFT code's HSE06. The runs have the one k-point (¼, ¼, ¼). The electron leaves the cell, and the hole's periodic images are removed by this study's own solution of Komsa and Pasquarello's model, with the layers' calculated optical permittivities. That leaves a lone hole at its nearest interface, with the thick layer on each side going on for ever, and with any layer of under 8.5 Å between them as it is. No layer has free carriers. The defect has the lowest form that a search found near its site, from starts that were built by rule or proposed by learned potentials. It's named as it was built, and its bonds show what it became. Only a few of the added and near atoms have a hole. Most near ones were picked for a bond to an added atom or for the largest change of their potential in our DFT code, so they aren't typical. Each charge has the spin that a search for lower electronic states found in our DFT code, and keeps it with the hole. Of the charges that stayed at the defect, those given are up to three that HSE06 has lowest as the Fermi level crosses the gap of Si₀.₅Ge₀.₅, with the one at its top, and the neutral one of a bare O vacancy. None under −4 was tried, and those over +4 only for some impurities and added protons. The defect's own images are removed by that model too, with static permittivities, and its cell is lined up with the clean stack at the far atoms. The PAW files are Ge_d_GW, H, Hf_sv_GW, O and Si_GW. VASP's warning from BRMIX comes once, as a charged cell's run starts from neutral atoms' densities, and is harmless there. Where mixing didn't settle, a run went on by direct minimisation, and any error from FEXCP is that first try's.", "known_errors": "Against measurements, this study's HSE06 values (r²SCAN's at metals) were off on average by 0.32 eV (28.4%) in 55 shifts of atoms at interfaces or defects (with the right sign in 50 of the 51 of 0.3 eV or more), 0.33 eV (12.1%) in 16 shifts between layers (with the right sign in 16 of the 16 of 0.3 eV or more) and 0.42 eV (42% of a typical shift of 1 eV) in 38 lines counted from another element's or from a metal's Fermi level. Our marks are 25% with nine right signs in ten for each of the first two groups, and 0.5 eV for the third. By those, the first misses. Without GeO₂'s values, whose miss led us to change Ge's PAW file, the first group was 0.29 eV (26.6%) off, and the first misses. 49 more measured values have no calculated one. A measured peak's assignment to a bonding is itself often inferred, and some were measured on another shell, as Ga's and Ge's 3d. Of the shifts in the first two groups, Si's 36 were 0.20 eV (10.8%) off; O's 12 were 0.50 eV (32.1%) off. As a test of the frozen core, HSE06's shifts between gas molecules were set against all-electron ΔSCF in PySCF: Si 2p was, on average over 5 shifts, 0.26 eV (12%) too large; O 1s was, on average over 15 shifts, 0.02 eV (1%) off. In r²SCAN, a cell of twice the area moved six shifts in three clean stacks by up to 0.04 eV (4% of a shift of 1 eV), and a 4 × 4 mesh of k-points by up to 0.01. A shift between two layers includes this model's interface dipole. Its error can only be judged from the band offsets, which have the functional's own error too. In our DFT code's HSE06 its barrier for holes from amorphous HfO₂ into amorphous SiO₂, as a mean over its interfaces, is 0.54 eV (53%) under the median of 2 laboratories' measurements. Over this study's defects the size checks average 0.02, 0.03 and 0.07 eV at charges 0, ±1 and ±2 (about 9, 3 and 6% of the initial-state changes), though far-reaching forms have none. At ±3 and ±4, where few have one, the correction for the defect's images averages 0.4 eV (25%). No higher charge has one, so those are the least sure. ", "notes": ["No value is given where the far atoms' levels don't move as a lone hole would move them, so that its images can't be removed. That is so in HSE06 for O270 in the clean stack.", "A hole and its periodic images can pull an empty level under the filled ones, and the lowest state then has electrons in that level, which sudden photoemission need not put there. Where that happened or was likely, or the run didn't settle, the value is instead that of the state which direct minimisation reaches from the ground state's orbitals, with no empty bands, of which VASP warns. That is so in r²SCAN and PBEsol for O270 in the clean stack, O247 in the clean stack and O142 in the clean stack."], "conventions": "A shift is positive where the binding energy is higher, and counts from a layer's mean line in the clean stack: Si 2p from that of the Si₀.₅Ge₀.₅ and O 1s from that of the amorphous SiO₂ between interfaces 1 and 2. A mean line is that of the layer's regular inner atoms, with their mean initial state and the mean screening of up to three of them. A shift's initial-state part is that of the core's Kohn–Sham level in the ground state, and its final-state part is the rest, which comes from how the hole is screened. Each binding energy is calculated as a difference from the same line in a gas, and put on an absolute scale by the measured Si 2p at 107.3 eV in SiH₄ (as given in Ozaki, arXiv:1607.05544, 2016) and O 1s at 539.9 eV in H₂O (as given in Huang, J. Chem. Theory Comput., 20, 7990, 2024). A shift uses no measured value. The valence edge of Si₀.₅Ge₀.₅ is its bulk's, at the layer's middle in the clean stack, in each functional's own bands, and a crystal's includes spin–orbit coupling. Its distance from this cell's last filled level is our DFT code's, with r²SCAN's for PBEsol. A measurement from the Fermi level is higher by that level's height over the edge. An IAO charge is an atom's charge in our DFT code's intrinsic atomic orbitals, in HSE06, without the hole. Atoms keep their numbers in the clean stack. A depth counts from the plane that divides two layers, which an interface's own atoms can lie on either side of. Interface 1 is the upper (001) face of Si₀.₅Ge₀.₅ under SiO₂. Interface 2 is the first interface of SiO₂ with HfO₂. Interface 3 is the second interface of SiO₂ with HfO₂. Interface 4 is the lower (001) face of Si₀.₅Ge₀.₅ under SiO₂. Added atoms follow the last. A change is an atom's binding energy with the defect, less its own in the clean stack. Places in Å count from the defect's centre, with z across the layers. A size check is what a cell of twice the area, relaxed again, would add to a line's initial-state part, going by the potential at that atom in our DFT code's HSE06. The values don't include it.", "mean_lines_of_the_clean_stack": [{"line": "Si 2p", "layer": "Si₀.₅Ge₀.₅", "inner_atoms": 32, "of_which_a_hole_counts_in_the_mean": 1, "shift_eV": "the zero", "Si 2p binding energy from the valence edge of Si₀.₅Ge₀.₅, eV": {"HSE06": 99.69, "r²SCAN": 99.8, "PBEsol": 100.09}, "standard_deviation_of_their_initial_state_shifts_in_PBEsol_eV": 0.07, "slope_of_the_layer's_initial_state_shifts_along_z_in_PBEsol_eV_per_nm": 0.03, "part of the line that is screening by the other layers, in the continuum model, eV": 0.02}, {"line": "Si 2p", "layer": "amorphous SiO₂ between interfaces 1 and 2", "inner_atoms": 9, "of_which_a_hole_counts_in_the_mean": 3, "shift_eV": {"HSE06": 3.7, "r²SCAN": 3.79, "PBEsol": 3.4}, "Si 2p binding energy from the valence edge of Si₀.₅Ge₀.₅, eV": {"HSE06": 103.39, "r²SCAN": 103.59, "PBEsol": 103.49}, "standard_deviation_of_their_initial_state_shifts_in_PBEsol_eV": 0.22, "slope_of_the_layer's_initial_state_shifts_along_z_in_PBEsol_eV_per_nm": -0.36, "part of the line that is screening by the other layers, in the continuum model, eV": -0.56}, {"line": "O 1s", "layer": "amorphous SiO₂ between interfaces 1 and 2", "inner_atoms": 14, "of_which_a_hole_counts_in_the_mean": 3, "shift_eV": "the zero", "O 1s binding energy from the valence edge of Si₀.₅Ge₀.₅, eV": {"HSE06": 532.53, "r²SCAN": 532.81, "PBEsol": 532.93}, "standard_deviation_of_their_initial_state_shifts_in_PBEsol_eV": 0.16, "slope_of_the_layer's_initial_state_shifts_along_z_in_PBEsol_eV_per_nm": -0.36, "part of the line that is screening by the other layers, in the continuum model, eV": -0.55}, {"line": "O 1s", "layer": "amorphous HfO₂", "inner_atoms": 27, "of_which_a_hole_counts_in_the_mean": 2, "shift_eV": {"HSE06": -1.42, "r²SCAN": -1.46, "PBEsol": -1.39}, "O 1s binding energy from the valence edge of Si₀.₅Ge₀.₅, eV": {"HSE06": 531.11, "r²SCAN": 531.35, "PBEsol": 531.54}, "standard_deviation_of_their_initial_state_shifts_in_PBEsol_eV": 0.23, "slope_of_the_layer's_initial_state_shifts_along_z_in_PBEsol_eV_per_nm": 0.02, "part of the line that is screening by the other layers, in the continuum model, eV": 0.01}, {"line": "Si 2p", "layer": "amorphous SiO₂ between interfaces 3 and 4", "inner_atoms": 8, "of_which_a_hole_counts_in_the_mean": 3, "shift_eV": {"HSE06": 3.88, "r²SCAN": 3.96, "PBEsol": 3.54}, "Si 2p binding energy from the valence edge of Si₀.₅Ge₀.₅, eV": {"HSE06": 103.57, "r²SCAN": 103.76, "PBEsol": 103.63}, "standard_deviation_of_their_initial_state_shifts_in_PBEsol_eV": 0.54, "slope_of_the_layer's_initial_state_shifts_along_z_in_PBEsol_eV_per_nm": -0.12, "part of the line that is screening by the other layers, in the continuum model, eV": -0.57}, {"line": "O 1s", "layer": "amorphous SiO₂ between interfaces 3 and 4", "inner_atoms": 16, "of_which_a_hole_counts_in_the_mean": 3, "shift_eV": {"HSE06": -0.02, "r²SCAN": -0.03, "PBEsol": -0.04}, "O 1s binding energy from the valence edge of Si₀.₅Ge₀.₅, eV": {"HSE06": 532.51, "r²SCAN": 532.78, "PBEsol": 532.89}, "standard_deviation_of_their_initial_state_shifts_in_PBEsol_eV": 0.33, "slope_of_the_layer's_initial_state_shifts_along_z_in_PBEsol_eV_per_nm": -0.12, "part of the line that is screening by the other layers, in the continuum model, eV": -0.56}], "the_same_atoms_in_the_clean_stack": [{"atom": "Si96", "place": "0.2 Å into the Si₀.₅Ge₀.₅ from interface 1", "bonds_angstrom": {"O99": 1.627, "O107": 1.65, "Si88": 2.376, "Ge87": 2.456}, "iao_charge": 1.1, "Si 2p shift, eV": {"HSE06": 1.97, "r²SCAN": 1.99, "PBEsol": 1.76}, "parts_of_PBEsol's_shift_eV": {"initial_state": 1.13, "final_state": 0.63}}, {"atom": "Si95", "place": "0.4 Å into the Si₀.₅Ge₀.₅ from interface 1", "bonds_angstrom": {"O106": 1.624, "O99": 1.629, "Ge84": 2.353, "Ge85": 2.404}, "iao_charge": 1.11, "Si 2p shift, eV": {"HSE06": 1.73, "r²SCAN": 1.78, "PBEsol": 1.56}, "parts_of_PBEsol's_shift_eV": {"initial_state": 0.88, "final_state": 0.68}}, {"atom": "O106", "place": "1.1 Å into the amorphous SiO₂ from interface 1", "bonds_angstrom": {"Si160": 1.604, "Si95": 1.624}, "bond_angles_degrees": [145], "iao_charge": -0.9, "O 1s shift, eV": {"HSE06": -0.57, "r²SCAN": -0.57, "PBEsol": -0.55}, "parts_of_PBEsol's_shift_eV": {"initial_state": -0.07, "final_state": -0.48}}], "with_the_defect": [{"charge": "0", "net_spin_moment_mu_B": 0, "Fermi levels at which our DFT code's HSE06 has it lowest of the charges that stayed at the defect, in eV over the valence edge of Si₀.₅Ge₀.₅ where that layer comes nearest, in a gap of 0.74 eV": [0.0, 0.74], "place": "0.1 Å into the amorphous SiO₂ from interface 1", "new_bonds_angstrom": {"Si95–Si96": 2.48}, "atoms_with_a_hole": [{"atom": "Si96", "which": "1.3 Å from the defect's centre", "place": "0.3 Å into the Si₀.₅Ge₀.₅ from interface 1", "bonds_angstrom": {"O107": 1.677, "Si88": 2.39, "Ge87": 2.47, "Si95": 2.476}, "iao_charge": 0.57, "Si 2p shift, eV": {"HSE06": 1.3, "r²SCAN": 1.28, "PBEsol": 1.13}, "parts_of_PBEsol's_shift_eV": {"initial_state": 0.91, "final_state": 0.22}, "change_eV": {"HSE06": -0.67, "r²SCAN": -0.71, "PBEsol": -0.63}, "parts_of_PBEsol's_change_eV": {"initial_state": -0.22, "final_state": -0.41}, "size_check_eV": 0.0}, {"atom": "Si95", "which": "1.3 Å from the defect's centre", "place": "0.4 Å into the Si₀.₅Ge₀.₅ from interface 1", "bonds_angstrom": {"O106": 1.645, "Ge84": 2.389, "Ge85": 2.424, "Si96": 2.476}, "iao_charge": 0.6, "Si 2p shift, eV": {"HSE06": 1.11, "r²SCAN": 1.11, "PBEsol": 0.98}, "parts_of_PBEsol's_shift_eV": {"initial_state": 0.71, "final_state": 0.27}, "change_eV": {"HSE06": -0.62, "r²SCAN": -0.67, "PBEsol": -0.58}, "parts_of_PBEsol's_change_eV": {"initial_state": -0.17, "final_state": -0.41}, "size_check_eV": 0.0}, {"atom": "O106", "which": "2.2 Å from the defect's centre", "place": "1.1 Å into the amorphous SiO₂ from interface 1", "bonds_angstrom": {"Si160": 1.607, "Si95": 1.645}, "bond_angles_degrees": [148], "iao_charge": -0.9, "O 1s shift, eV": {"HSE06": -0.66, "r²SCAN": -0.67, "PBEsol": -0.65}, "parts_of_PBEsol's_shift_eV": {"initial_state": 0.03, "final_state": -0.68}, "change_eV": {"HSE06": -0.09, "r²SCAN": -0.1, "PBEsol": -0.1}, "parts_of_PBEsol's_change_eV": {"initial_state": 0.1, "final_state": -0.2}, "size_check_eV": 0.0}], "near_atoms_angstrom": {"Si95": [-0.95, -0.76, -0.42], "Si96": [0.94, 0.83, -0.33], "O106": [-1.59, -1.09, 1.06], "O107": [1.61, 1.03, 1.2], "Ge87": [-0.08, 2.68, -1.59], "Ge85": [-0.08, -2.6, -1.75], "Si88": [2.54, 0.03, -1.91], "Ge84": [-2.8, 0.12, -1.65], "Si160": [-1.61, -2.03, 2.36], "Si175": [2.65, 0.66, 2.41], "Si80": [1.23, -1.33, -3.3], "Ge79": [-1.43, 1.41, -3.21], "O97": [2.75, -2.67, -0.13], "O220": [-0.48, -3.16, 2.14], "O129": [3.03, -0.9, 2.28], "O169": [-1.05, -1.18, 3.61], "Si91": [3.8, -1.54, -0.74]}, "PBEsol's initial-state changes of the near atoms' lines, with no hole, eV": {"Si95 2p": -0.17, "Si96 2p": -0.22, "O106 1s": 0.1, "O107 1s": 0.1, "Ge87 2p": 0.03, "Ge85 2p": 0.02, "Si88 2p": 0.06, "Ge84 2p": 0.06, "Si160 2p": 0.04, "Si175 2p": 0.07, "Si80 2p": -0.07, "Ge79 2p": -0.01, "O97 1s": 0.0, "O220 1s": 0.01, "O129 1s": -0.04, "O169 1s": -0.06, "Si91 2p": 0.0}}], "agreement_of_the_functionals_on_the_changes": {"margin": 0.1, "all methods": {"on_each_atom's_sign": {"agree": 2, "disagree": 0, "too_close_to_tell": 1}, "on_each_pair's_order": {"agree": 2, "disagree": 0, "too_close_to_tell": 1}}, "r²SCAN against HSE06": {"on_each_atom's_sign": {"agree": 2, "disagree": 0, "too_close_to_tell": 1}, "on_each_pair's_order": {"agree": 2, "disagree": 0, "too_close_to_tell": 1}, "mean_difference": -0.0333, "mean_absolute_difference_as_percent_of_the_mean_size": 7.2, "mean_absolute_difference_in_changes_between_atoms_as_percent_of_their_mean_size": 6.9}, "PBEsol against HSE06": {"on_each_atom's_sign": {"agree": 2, "disagree": 0, "too_close_to_tell": 1}, "on_each_pair's_order": {"agree": 2, "disagree": 0, "too_close_to_tell": 1}, "mean_difference": 0.0233, "mean_absolute_difference_as_percent_of_the_mean_size": 6.5, "mean_absolute_difference_in_changes_between_atoms_as_percent_of_their_mean_size": 8.6}}, "median minutes for one hole on 32 CPUs, with each functional starting from the last one's orbitals": {"PBEsol": 15.2, "r²SCAN": 11.3, "HSE06": 86.0}, "run_times": ["single points of the ground state in VASP, in PBEsol, then r²SCAN, then HSE06, 2 runs (288 to 289 atoms): 6,158 to 10,082 s each on 32 vCPUs (AMD EPYC).", "single points with a core hole in VASP, in PBEsol, then r²SCAN, then HSE06, 22 runs (288 to 289 atoms): 4,735 to 29,966 s each on 32 vCPUs (AMD EPYC, Intel Xeon).", "single points with a core hole and no empty bands in VASP, from PBEsol's ground state, in PBEsol, then r²SCAN, 3 runs (289 atoms): 1,320 to 2,032 s each on 32 vCPUs (AMD EPYC)."]}